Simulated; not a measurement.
{"formula": "Lu(OH)2Cl", "space_group": "Pnma", "property": "large polarons", "method": {"name": "r²SCAN+rVV10, by Fröhlich's model and Feynman's solution of it, from the band masses, the Born charges and the vibrations at Γ, with the response to a field in r²SCAN", "program": "dft", "known_error": "In our tests on six simple semiconductors and halides, the electrons' coupling lay within 20% of the value that follows from measurements in five (listed by Devreese, arXiv:cond-mat/0004497) and was half of it in CuCl (whose measured phonon we took from memory), and holes, edges of d or f bands and compounds of Pb, Bi or Po weren't tested."}, "notes": ["Masses are in electron masses, at the polar phonons' energy from each band edge, and α is the Fröhlich coupling. The model leaves out short-range forces, which can trap a carrier whatever its α.", "The remaining notes are on the crystal's structure and ground state.", "The gap in r²SCAN+rVV10 is typically 20 to 30% too narrow, by our tests."], "structure": {"cell": {"a": 12.556, "b": 3.493, "c": 6.138}, "sites": [["Lu", "4c", 0.0537, 0.25, 0.2498], ["O", "4c", 0.0468, 0.25, 0.6306], ["O", "4c", 0.4197, 0.25, 0.5002], ["H", "4c", 0.1181, 0.25, 0.6919], ["H", "4c", 0.3465, 0.25, 0.4508], ["Cl", "4c", 0.2875, 0.25, 0.8877]], "relaxed_in": "r²SCAN+rVV10", "starting_structure": "a measured one from the Crystallography Open Database"}, "values": {"electron_frohlich_coupling": 3.29, "electron_polaron_binding_meV": 161, "electron_polaron_mass_m_e": 2.1, "hole_frohlich_coupling": 4.58, "hole_polaron_binding_meV": 231, "hole_polaron_mass_m_e": null, "mean_longitudinal_polar_phonon_meV": 47}, "ground_state": {"method": "r²SCAN+rVV10", "program": "dft", "energy_above_hull_meV_per_atom": 0, "magnetic_order": "none"}, "notes_on_the_results": {"notes": ["ε∞ is 3.37 and ε₀ is 9.24, and 1/ε∞ − 1/ε₀, as a mean over directions, is 0.187. The longitudinal polar modes that screen most lie between 20 and 99 meV. One mean stands for them only roughly.", "Electrons, at Γ: the conductivity mass is 0.98, and α uses ⟨√m⟩² = 0.97. Summed over the polar modes, α is 3.29, and with a mean phonon of 47 meV the length √(ħ/2mω) is 9.1 Å. The polaron is bound by 161 meV, and its mass is 2.1.", "Holes, at Γ: the conductivity mass is 1.6, and α uses ⟨√m⟩² = 1.9. Summed over the polar modes, α is 4.58, and with a mean phonon of 47 meV the length √(ħ/2mω) is 6.5 Å. The polaron is bound by 231 meV, and its mass is 7.8. With the band's anisotropy, the coupling adds to the polaron's mass, to first order, as α = 6.37 would in a round band. By direction and band, the masses run from about 0.51 to 4.5 or more, so one mass stands for them only roughly. The polaron's mass counts as no value, since at so strong a coupling it rises steeply with any error in α, and the carrier may trap itself.", "Each band within 0.12 eV of an edge is calculated out to 0.4 Å⁻¹ from it, and interpolated smoothly between the calculated directions. The conductivity mass is from the carriers' mean squared speed in those bands, by Boltzmann's weights. Their kT is set to two fifths of the phonons' energy, so that a parabolic band's current would be carried at that energy.", "For the coupling and the range of masses, a band is taken as a parabola in each direction, which understates α and the polaron's mass where it flattens further out. Where it doesn't reach the phonons' energy, the parabola is fitted where it comes nearest to that, and is rough. In the coupling, a split-off band counts by its Boltzmann factor at 300 K, or is left out if it's over 0.04 eV away and flat in some direction. A polaron's mass is the conductivity mass times the factor that Feynman's whole solution gives for the ellipsoid that best fits its band."]}, "run_times": {"this_property": ["r²SCAN+rVV10 finite-difference Γ-point phonons with their ground state (24 atoms, 36 k-points): 3.1 min on 16 vCPUs (Intel Xeon).", "r²SCAN DFPT permittivity and Born charges with their ground state (24 atoms, 36 k-points, further k-points of its own for the field's response): 14 s on 16 vCPUs (AMD EPYC).", "r²SCAN+rVV10 single point with band energies (24 atoms, 36 k-points, bands at 56 k-points): 9 s on 16 vCPUs (Intel Xeon).", "Together these used 55 vCPU-minutes."]}}